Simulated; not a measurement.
{"formula": "Sc4CoRu2Sn", "space_group": "R-3m", "property": "electric field gradients and quadrupole couplings", "method": {"name": "r²SCAN", "program": "dft", "known_error": "In our tests on 74 crystals, none a known magnet or with a U, 83 quadrupole couplings lay typically 10% from the measured ones, but small ones can be far off, and in four salts with nearly degenerate d orbitals Fe's Mössbauer splittings were mostly 1.6 to 3 times too large."}, "notes": ["The gradients are for atoms at rest. Vzz is the tensor's principal value of largest size. A coupling is the size of eQVzz/h, for the isotope's tabulated quadrupole moment Q (Stone, IAEA, INDC(NDS)-0833, 2021). A site's number counts its element's sites in the structure's order.", "Spin–orbit coupling is left out, which can move the gradients at and beside Sn. In our tests it moved some heavy elements' by next to nothing, and Bi's in Bi₂Se₃ by over half.", "The gradients are those of the magnetic state, whose order, uneven filling of the orbitals or slight distortion can give a site a gradient or an asymmetry that the structure's symmetry forbids. Where it makes a site's atoms differ, the largest is given. An NQR line leaves out the hyperfine field of that order, which would split it.", "The remaining notes are on the crystal's structure and ground state.", "r²SCAN puts the magnetic metals Cr, Fe and Co too low in energy beside many of their compounds, so one that has been made can seem unstable, most of all where that element is among its competing phases.", "r²SCAN can give a metal moments that are too large, or that the real one lacks, and can choose the wrong order."], "caution": "Some of these results are doubtful; see the notes after them.", "structure": {"cell": {"a": 4.623, "c": 22.799}, "sites": [["Sc", "6c", 0, 0, 0.1162], ["Sc", "6c", 0, 0, 0.3689], ["Co", "3a", 0, 0, 0], ["Ru", "6c", 0, 0, 0.249], ["Sn", "3b", 0, 0, 0.5]], "relaxed_in": "r²SCAN", "starting_structure": "a calculated one from the Alexandria database"}, "values": {"sites": {"Sc1": {"Vzz_1e21_V_per_m2": 0.07, "asymmetry": 0.0, "Vzz_axis": "along c (towards a neighbouring Co)", "isotope": "45Sc", "quadrupole_coupling_size_MHz": 0.362, "highest_NQR_line_MHz": 0.078}, "Sc2": {"Vzz_1e21_V_per_m2": 0.25, "asymmetry": 0.0, "Vzz_axis": "along c (along its bonds to Ru and Sn)", "isotope": "45Sc", "quadrupole_coupling_size_MHz": 1.35, "highest_NQR_line_MHz": 0.288}, "Co": {"Vzz_1e21_V_per_m2": 1.4, "asymmetry": 0.0, "isotope": "59Co", "quadrupole_coupling_size_MHz": 14.3, "highest_NQR_line_MHz": 3.06}, "Ru": {"Vzz_1e21_V_per_m2": -0.89, "asymmetry": 0.0, "isotope": "101Ru", "quadrupole_coupling_size_MHz": 9.91, "highest_NQR_line_MHz": 2.97}, "Sn": {"Vzz_1e21_V_per_m2": -0.9, "asymmetry": 0.0}}}, "ground_state": {"method": "r²SCAN", "program": "dft", "energy_above_hull_meV_per_atom": 46, "magnetic_order": "antiferromagnetic"}, "notes_on_the_results": {"notes": ["At Co, Ru and Sn, a coarser mesh of k-points may change the gradient by up to a quarter, or by 0.04 × 10²¹ V/m² where it is small."]}, "run_times": {"this_property": ["r²SCAN single point with electric field gradients, 2 runs (16 atoms, spin-polarised): 57 s (392 k-points) and 96 s (784 k-points) on 16 vCPUs (AMD EPYC)."]}}